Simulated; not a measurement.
{"formula": "YNi2Al3", "space_group": "P6/mmm", "property": "optical response and colour of a metal", "method": {"name": "r²SCAN", "program": "dft", "known_error": "In our tests on 21 metals, its reflectance near 633 nm missed the measured one by 4 percentage points in the median, but by 19 to 28 in copper, TiN and AuAl₂, and in an earlier test by 38 in VN."}, "notes": ["The spectrum is that of independent particles, without local fields or spin–orbit coupling. The free electrons' damping isn't calculated, but taken as 0.1 eV. The transitions between bands are smeared by 0.1 eV, and their lifetimes, which would smooth peaks and dips, are left out.", "A reflectance is a flat surface's at normal incidence, and the colour is that of its mirror reflection in daylight. They and ε are means over polarisations. The film is free-standing and has that mean ε, and the sunlight is AM1.5G. The sphere is far smaller than the wavelength, and a value for a range is a mean over photon energy. The dip is the lowest clear local minimum from 390 to 750 nm, and its place is only rough.", "The lowest plasmon is taken as the first energy at which ε₁ rises through zero with an ε₂ under 2, or under 5 if that zero is sharp. The strongest peak of energy loss can lie far higher. Over 8 eV ε₁ often grazes zero, so the plasmon can be many eV wide, and another zero could have counted. Its energy hasn't been tested against measurement."], "values": {"unscreened_plasma_energy_of_free_electrons_eV": 4.07, "least_unscreened_plasma_energy_over_polarisations_eV": 3.66, "polarisation_of_plasmon_and_onset": "along c", "lowest_plasmon_eV": 15.55, "interband_onset_eV": null, "reflectance_percent": {"450 nm": 41, "550 nm": 51, "633 nm": 47, "650 nm": 47}, "permittivity_at_633_nm": {"ε1": -0.02, "ε2": 13}, "dip_in_reflectance": {"wavelength_nm": 450, "reflectance_percent": 41}, "interband_ε2": {"0.5 eV": 86, "0.75 eV": 57, "1 eV": 34, "1.25 eV": 21, "1.5 eV": 14, "2 eV": 14, "3 eV": 12, "5 eV": 8.1}, "plasmonic_quality_−ε1/ε2_at_633_nm": 0.0, "colour_CIELAB": {"L*": 76, "a*": -5, "b*": 8, "C*": 10}, "sunlight_absorbed_by_an_opaque_piece_percent": 39, "daylight_through_a_10_nm_film_percent": 31, "width_of_hyperbolic_range_eV": 0.0, "absorption_of_a_small_sphere_in_water_um2_per_um3": {"400 to 700 nm": 20, "700 to 1350 nm": 6.8}, "mean_interband_ε2_from_800_to_2500_nm": 39}, "structure": {"cell": {"a": 8.979, "c": 4.042}, "sites": [["Y", "1a", 0, 0, 0], ["Y", "2d", "1/3", "2/3", 0.5], ["Ni", "6l", 0.1808, 0.3616, 0], ["Al", "3f", 0.5, 0, 0], ["Al", "6k", 0.297, 0, 0.5]], "relaxed_in": "r²SCAN", "starting_structure": "a calculated one from the Materials Project"}, "ground_state": {"method": "r²SCAN", "program": "dft", "energy_above_hull_meV_per_atom": 0, "magnetic_order": "none"}, "notes_on_the_results": {"notes": ["The free electrons' plasma energy is 4.07 eV (3.7 across c and 4.8 along c). The plasmon is given for light polarised along c, where the crystal conducts best. That polarisation's ε₁ first rises through zero at 1.92 eV, but with an ε₂ of 10 that is too damped to count as a plasmon. The lowest zero that is sharp, or has little loss, is the plasmon at 15.55 eV.", "Up to 8 eV, the mean ε₂ of the transitions between bands has local peaks of 15 at 2.2 eV and 14 at 3.3 eV. For light polarised along c, the ε₂ of the transitions between bands is already over 1 at 0.3 eV, the lowest energy that is looked at, so no onset is given. A clear window, in which it stays under 1 just above the plasmon, is looked for only where the plasmon lies under 5 eV.", "At 633 nm, by axis, ε is −0.50 + 15i across c and 0.94 + 11i along c. Depending on the polarisation, it reflects 49% across c and 42% along c, a contrast of 7 points.", "Between 0.5 and 5 eV, a small sphere of it in water absorbs with its most prominent peak at 1.80 eV, where its cross-section for each volume is 17 μm² per μm³ and ε is −4.4 + 9.6i for the polarisation that absorbs most. By 5 eV that cross-section has risen further, to 64. The sphere's plasmon needs ε₁ near −3.5 and a small ε₂.", "From 3.91 eV to 4.36 eV, ε₁ is negative for one polarisation and positive for another, and that is the widest of several such stretches. But to count as hyperbolic it has to be larger in size than ε₂ in both, and no such range is 0.05 eV wide. Within that stretch it comes nearest at 4.08 eV, where ε is 0.31 + 9.6i across c and −2.2 + 10i along c."]}, "run_times": {"this_property": ["r²SCAN single point with independent-particle optics (18 atoms, 275 k-points, 130 empty bands): 29 min on 4 vCPUs (Intel Xeon)."]}}